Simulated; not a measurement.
{"series": "Gd on Sn's site in different crystals", "what_changes": "the host, in order of its band gap", "about": "These values are gathered from the members' own records, and the series may have further members that aren't given here. A pair of members is compared in the methods that have both. The methods disagree on it if two put it in opposite orders, each by more than any stated margin, and it's otherwise too close to tell if one is within that margin. Signs are counted likewise. A percentage is null where the mean size is within the margin. Agreement between methods doesn't show that they're right.", "quantities": [{"quantity": "the donor level, at which it stops being positive, in eV below the conduction-band bottom", "methods_and_checks": ["Each member is one guest atom in a supercell at one k-point, corrected for the cell's size, and usually by a larger cell in r²SCAN, which in narrow gaps has four. With VASP its structures were searched for in PBEsol and relaxed in r²SCAN, with rVV10 where that is named. The hybrids HSE06 and DD-RSH-CAM, in our DFT code, start mainly from those and from each other's, and r²SCAN's levels are set against HSE06's band edges, so the three aren't independent. Spin–orbit coupling is left out. Where an element has several sites, members may be on different ones. A value that isn't settled is left out, and the members' own records have further doubts. On 104 measured levels r²SCAN was 14% of the gap off on average, which passed our mark. It missed on 3d metals on a site and in Ge. On 105 measured levels HSE06 was 13% of the gap off on average, which passed our mark. It missed on 3d metals on a site, on interstitials and in Ge. On 98 measured levels DD-RSH-CAM was 16% of the gap off on average, which passed our mark. It missed on 3d metals on a site, on interstitials, in Ge, on single acceptors, on interstitial hydrogen and on 3d metals. The tests of the method as it's run here weren't blind: the calculation, and our rules for which values count, were refined after results on those cases had been seen, though nothing was fitted to them. In earlier blind tests against measurement, all three passed our mark on hydrogen and missed it on single donors, and r²SCAN passed it on 3d metals and missed it on single acceptors. A level in the gap is never negative, so the tally of signs says nothing here."], "members": [{"member": "SnO (P4/nmm)", "note": "A hydrogen-like model gives it in each method. Its 4f electrons are held in the core.", "r²SCAN+rVV10": 0.01, "HSE06": 0.01, "DD-RSH-CAM": 0.01}, {"member": "SnO2 (P4_2/mnm)", "note": "None is counted, though there may be one, in r²SCAN. Its 4f electrons are held in the core. In DD-RSH-CAM a state came from a start with a further trapped hole, which r²SCAN wasn't given.", "HSE06": 2.61, "DD-RSH-CAM": 2.64}, {"member": "Zn2SnO4 (P4_122)", "note": "It is (+1/−1) in HSE06. It isn't settled in r²SCAN. Its 4f electrons are held in the core.", "HSE06": 2.53, "DD-RSH-CAM": 2.93}], "agreement": {"margin": 0.05, "all methods": {"on_each_member's_sign": {"agree": 2, "disagree": 0, "too_close_to_tell": 1}, "on_each_pair's_order": {"agree": 2, "disagree": 1}}, "DD-RSH-CAM against HSE06": {"on_each_member's_sign": {"agree": 2, "disagree": 0, "too_close_to_tell": 1}, "on_each_pair's_order": {"agree": 2, "disagree": 1}, "mean_difference": 0.143, "mean_absolute_difference_as_percent_of_the_mean_size": 8.3, "mean_absolute_difference_in_changes_between_members_as_percent_of_their_mean_size": 15.4}}}, {"quantity": "the acceptor level, at which it turns negative, in eV above the valence-band top", "methods_and_checks": ["Each member is one guest atom in a supercell at one k-point, corrected for the cell's size, and usually by a larger cell in r²SCAN, which in narrow gaps has four. With VASP its structures were searched for in PBEsol and relaxed in r²SCAN, with rVV10 where that is named. The hybrids HSE06 and DD-RSH-CAM, in our DFT code, start mainly from those and from each other's, and r²SCAN's levels are set against HSE06's band edges, so the three aren't independent. Spin–orbit coupling is left out. Where an element has several sites, members may be on different ones. A value that isn't settled is left out, and the members' own records have further doubts. On 104 measured levels r²SCAN was 14% of the gap off on average, which passed our mark. It missed on 3d metals on a site and in Ge. On 105 measured levels HSE06 was 13% of the gap off on average, which passed our mark. It missed on 3d metals on a site, on interstitials and in Ge. On 98 measured levels DD-RSH-CAM was 16% of the gap off on average, which passed our mark. It missed on 3d metals on a site, on interstitials, in Ge, on single acceptors, on interstitial hydrogen and on 3d metals. The tests of the method as it's run here weren't blind: the calculation, and our rules for which values count, were refined after results on those cases had been seen, though nothing was fitted to them. In earlier blind tests against measurement, all three passed our mark on hydrogen and missed it on single donors, and r²SCAN passed it on 3d metals and missed it on single acceptors. A level in the gap is never negative, so the tally of signs says nothing here."], "members": [{"member": "SnO (P4/nmm)", "note": "None is counted, though there may be one, in each method. Its 4f electrons are held in the core."}, {"member": "SnO2 (P4_2/mnm)", "note": "It rests on a trapped carrier's orbital in r²SCAN. Its 4f electrons are held in the core. In DD-RSH-CAM a state came from a start with a further trapped hole, which r²SCAN wasn't given.", "r²SCAN": 0.89, "HSE06": 0.53, "DD-RSH-CAM": 1.78}, {"member": "Zn2SnO4 (P4_122)", "note": "It is (+1/−1) in HSE06. It rests on a trapped carrier's orbital in r²SCAN. Its 4f electrons are held in the core.", "r²SCAN": 0.95, "HSE06": 0.78, "DD-RSH-CAM": 1.9}], "agreement": {"margin": 0.05, "all methods": {"on_each_member's_sign": {"agree": 2, "disagree": 0}, "on_each_pair's_order": {"agree": 1, "disagree": 0}}, "HSE06 against r²SCAN": {"on_each_member's_sign": {"agree": 2, "disagree": 0}, "on_each_pair's_order": {"agree": 1, "disagree": 0}, "mean_difference": -0.265, "mean_absolute_difference_as_percent_of_the_mean_size": 28.8, "mean_absolute_difference_in_changes_between_members_as_percent_of_their_mean_size": 316.7}, "DD-RSH-CAM against r²SCAN": {"on_each_member's_sign": {"agree": 2, "disagree": 0}, "on_each_pair's_order": {"agree": 1, "disagree": 0}, "mean_difference": 0.92, "mean_absolute_difference_as_percent_of_the_mean_size": 100.0, "mean_absolute_difference_in_changes_between_members_as_percent_of_their_mean_size": 100.0}}}, {"quantity": "formation energy from the elements at 0 K, with the Fermi level in mid-gap, in eV", "methods_and_checks": ["The guest comes from its element at 0 K, and any atom that it replaces returns to its own, so no compound limits their chemical potentials. The Fermi level is in the middle of HSE06's gap, and each method has its own lowest charge there. The elements have r²SCAN's structures and magnetic orders in each method, but for weak moments and moves worth under 0.05 eV, and any change that r²SCAN found in a larger supercell is added in each. Unless it's noted otherwise, the r²SCAN and rev-vdW-DF2 values are VASP's, shifted by our DFT code's difference from it on single points in r²SCAN. The HSE06 value comes from the same code and supercells as its levels, with no dispersion forces. The rev-vdW-DF2 value comes from single points in VASP on r²SCAN's structures and spins, at each charge within 0.5 eV of the lowest in r²SCAN. HSE06's and rev-vdW-DF2's formation energies haven't been checked against measurements."], "members": [{"member": "SnO (P4/nmm)", "note": "The 4f electrons of Gd are held in the core, in the metal too, which may move all these values alike by some tenths of an eV. Its 4f electrons are held in the core.", "r²SCAN+rVV10": -3.79, "HSE06": -3.84, "rev-vdW-DF2": -3.18}, {"member": "SnO2 (P4_2/mnm)", "note": "The shift of VASP's values is 0.34 eV upwards. The 4f electrons of Gd are held in the core, in the metal too, which may move all these values alike by some tenths of an eV. Its 4f electrons are held in the core. In DD-RSH-CAM a state came from a start with a further trapped hole, which r²SCAN wasn't given.", "r²SCAN": -2.08, "HSE06": -2.32, "rev-vdW-DF2": -1.84}, {"member": "Zn2SnO4 (P4_122)", "note": "The shift of VASP's values is 0.39 eV upwards. The 4f electrons of Gd are held in the core, in the metal too, which may move all these values alike by some tenths of an eV. Its 4f electrons are held in the core.", "r²SCAN": -2.16, "HSE06": -2.16, "rev-vdW-DF2": -1.98}], "agreement": {"margin": 0.1, "all methods": {"on_each_member's_sign": {"agree": 3, "disagree": 0}, "on_each_pair's_order": {"agree": 2, "disagree": 1}}, "rev-vdW-DF2 against HSE06": {"on_each_member's_sign": {"agree": 3, "disagree": 0}, "on_each_pair's_order": {"agree": 2, "disagree": 1}, "mean_difference": 0.44, "mean_absolute_difference_as_percent_of_the_mean_size": 15.9, "mean_absolute_difference_in_changes_between_members_as_percent_of_their_mean_size": 28.6}, "r²SCAN against HSE06": {"on_each_member's_sign": {"agree": 2, "disagree": 0}, "on_each_pair's_order": {"agree": 0, "disagree": 0, "too_close_to_tell": 1}, "mean_difference": 0.12, "mean_absolute_difference_as_percent_of_the_mean_size": 5.4, "mean_absolute_difference_in_changes_between_members_as_percent_of_their_mean_size": 150.0}}}]}